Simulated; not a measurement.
{"material": "amorphous SiO₂/largely crystalline HfO₂ with an oxide layer of 75% Ba and 25% Lu", "family": "dipole layers between amorphous silica and largely crystalline hafnia", "design": {"dopant": "Ba", "codopant": "Lu", "share": 25}, "added_cations_1e14_per_cm2": {"Ba": 5.44, "Lu": 1.81}, "method": "Learned potentials made this structure. NEP89 quenched the two films, and PET-MAD relaxed them, and then, with every mass set to 25 u, melted the middle of the stack at 5000 K, held it at 3200 K for 4.5 ps, cooled it to 1400 K in 9 ps and then to 100 K, and relaxed it. r²SCAN at 500 eV (PAW, Γ point, dipole correction) then relaxed it for up to 12 steps, towards 0.12 eV/Å. Atoms tagged 0 stayed where the potentials put them, and those tagged 2 moved as one body. The undoped stacks' and crystalline oxides' values were calculated beforehand in the DFT code, with the same PAW files. A threshold shift is the vacuum step of a blank, which is the same stack with a layer of HfO₂, less this stack's.", "check_against_measurements": "This method missed its check: for six elements, differences between mean shifts were 0.32 V off, where 0.25 was allowed and predicting no change gives 0.44. That supports a large change's direction, and not its size. The other quantities are unchecked. No measured shift was compared for Ba. No measured shift was compared for Lu.", "limits": "There is no silicon channel, gate metal or fixed charge, and the layer was put at the interface by hand. The potentials have no explicit long-range electrostatics. PET-MAD's energies favour large dipoles more than r²SCAN's do, so it probably exaggerates differences between layers. The slab's free faces can set its gap. The melt's height is fixed by an assumed volume for each oxide, which the added thickness mostly repeats.", "note": "This is one small glass. Its step scatters from glass to glass by 0.6 to 1.2 V, depending on the layer, so only the mean of many is a prediction. A state's shares are as the DFT code divides it among the atoms, and another division would give other shares.", "zero_of_the_shifts": "The blank only adds HfO₂ to HfO₂, which should shift nothing, yet its vacuum step lies 0.26 ± 0.05 V from that of the stack with no layer, for an unknown cause. So the zero of these shifts is unsure by about that much, and those from the blank were mostly more negative than the measured ones.", "threshold_shift_of_all_cells_V": {"mean": -1.091, "standard_error": 0.083, "cells": 128, "mean_from_the_stack_with_no_layer": -0.827}, "r2SCAN": {"vacuum_step_hafnia_less_silica_eV": 0.639, "slab_gap_eV": 3.861, "highest_filled_state_shares": {"O": 0.95, "Si": 0.0, "Hf": 0.04, "Lu": 0.01, "Ba": 0.01}, "lowest_empty_state_shares": {"O": 0.67, "Si": 0.24, "Hf": 0.01, "Lu": 0.02, "Ba": 0.06}, "threshold_shift_V": -1.093, "largest_force_left_eV_per_angstrom": 0.107, "dopants": {"Ba": {"effective_coordination_number": 5.67, "oxygen_bond_angstrom": 2.687, "share_of_its_oxygens_on_Si": 0.42, "share_of_its_oxygens_on_Hf": 0.71}, "Lu": {"effective_coordination_number": 4.69, "oxygen_bond_angstrom": 2.156, "share_of_its_oxygens_on_Si": 0.33, "share_of_its_oxygens_on_Hf": 0.67}}, "Si_O_Si_bridges": 43, "oxygens_on_one_Si": 11, "O_O_bonds": 0}, "structure_from_the_learned_potentials": {"cell_angstrom": [10.5, 10.5, 30.0], "elements": "O O Si Si Si O O O Si O O Si O O Si O Si O Si Si O O O O O Si O Si O O O O Si O Si Si O O Si O O O O Si O O O O O O Si O O Si O O O O O O Si O Si O Si Si O O O Si Si O O O O O O O Hf O O Hf O Hf O Hf Hf O Hf O Hf Hf O O Hf O O O Hf O O O O O O Hf O O Hf O O Hf O O Hf O Hf O Hf O Hf Hf Hf O Hf O Hf O O O Hf O O O O O O O O O Hf O O Hf O O Lu Ba Lu O Ba Ba O O Ba O O Ba O Ba O", "tags": "11100011100110011011101000011110000000100010011110101111001111101011100022111121112122111221121122212221122111211111211112212211121212112211111211111111111111111", "positions_angstrom": [[4.964, 9.261, 10.84], [9.038, 0.04, 11.337], [0.915, 6.37, 11.299], [5.177, 0.056, 7.082], [10.236, 8.836, 7.468], [8.065, 0.122, 8.781], [4.327, 3.486, 15.18], [0.068, 1.155, 9.556], [6.273, 2.506, 11.464], [1.141, 4.42, 7.861], [4.697, 5.555, 5.901], [1.756, 3.359, 12.145], [7.771, 3.001, 11.513], [2.021, 5.082, 5.496], [1.091, 3.98, 6.295], [1.603, 7.684, 11.905], [4.975, 9.047, 12.432], [6.965, 6.523, 7.044], [9.441, 10.479, 9.779], [4.772, 4.673, 9.684], [1.139, 6.298, 9.681], [5.476, 10.496, 8.645], [8.15, 6.683, 9.506], [4.266, 1.364, 6.682], [8.49, 2.088, 7.052], [3.159, 6.142, 6.027], [2.283, 10.496, 5.711], [4.958, 0.235, 10.128], [1.478, 4.958, 11.869], [1.677, 2.532, 10.745], [4.982, 6.001, 10.613], [9.384, 10.019, 6.672], [2.674, 8.983, 6.225], [4.204, 9.258, 6.802], [2.622, 1.268, 6.695], [8.585, 3.684, 6.708], [8.774, 4.814, 7.888], [2.877, 6.382, 7.614], [1.913, 1.036, 9.911], [6.706, 0.15, 6.475], [2.934, 7.616, 5.343], [1.292, 8.655, 7.056], [1.724, 10.126, 10.808], [8.154, 0.487, 7.203], [1.854, 2.555, 6.116], [8.065, 8.259, 11.76], [3.179, 4.58, 9.45], [6.132, 9.838, 13.273], [5.318, 3.456, 10.555], [9.471, 7.399, 7.275], [4.556, 3.579, 13.611], [7.084, 4.106, 6.117], [7.247, 5.848, 11.898], [1.794, 10.068, 17.04], [6.137, 1.014, 10.924], [5.238, 7.484, 12.794], [10.009, 3.853, 5.862], [5.543, 4.683, 8.265], [3.431, 9.408, 12.9], [9.797, 6.223, 11.509], [8.321, 6.852, 11.129], [5.133, 5.049, 13.202], [1.897, 9.298, 12.187], [2.164, 1.002, 8.254], [5.643, 6.099, 12.084], [2.068, 5.464, 8.677], [3.189, 3.233, 12.843], [3.603, 1.059, 10.253], [5.671, 2.542, 13.012], [8.352, 6.4, 7.907], [6.032, 5.204, 6.791], [10.206, 9.215, 9.048], [9.302, 3.312, 23.012], [1.796, 10.173, 22.394], [9.776, 2.006, 20.963], [6.69, 2.292, 15.637], [7.712, 10.084, 16.638], [2.197, 6.443, 18.811], [3.238, 8.573, 22.842], [9.604, 3.406, 16.121], [9.935, 3.623, 18.887], [8.286, 2.823, 19.822], [9.88, 8.656, 24.657], [5.7, 3.599, 21.656], [1.826, 1.578, 24.319], [3.007, 1.536, 22.656], [8.23, 9.802, 13.098], [4.818, 5.515, 21.643], [3.706, 8.727, 18.847], [4.055, 3.355, 22.808], [8.613, 1.393, 22.808], [9.121, 8.524, 16.515], [7.41, 3.266, 17.988], [6.737, 4.729, 23.553], [5.8, 10.33, 21.72], [4.335, 5.018, 17.463], [9.692, 7.006, 22.771], [7.139, 7.719, 24.584], [5.864, 6.593, 23.632], [7.047, 5.086, 16.139], [9.807, 10.148, 22.517], [1.431, 3.528, 22.519], [1.907, 8.624, 24.472], [7.607, 4.236, 21.132], [2.332, 3.326, 18.87], [0.553, 6.899, 24.232], [1.65, 6.788, 22.534], [4.662, 1.618, 21.198], [8.079, 7.291, 20.019], [10.328, 5.18, 21.04], [1.819, 5.003, 24.542], [3.683, 1.85, 19.368], [2.424, 5.009, 20.826], [0.603, 2.826, 13.131], [6.791, 9.874, 18.535], [4.918, 7.169, 19.074], [8.646, 5.216, 22.773], [7.308, 9.228, 20.518], [0.889, 3.46, 20.449], [2.114, 1.748, 20.806], [3.984, 5.45, 19.467], [2.95, 5.149, 22.833], [0.438, 3.361, 24.213], [7.808, 8.156, 18.147], [8.309, 8.516, 23.179], [9.822, 1.396, 24.5], [1.119, 6.705, 20.515], [7.938, 5.685, 18.974], [9.995, 7.785, 20.005], [7.306, 10.309, 23.176], [8.686, 4.898, 17.314], [9.843, 5.187, 24.553], [8.938, 0.867, 14.324], [5.323, 8.364, 22.395], [7.442, 6.898, 22.024], [2.707, 8.299, 20.722], [3.868, 6.739, 23.894], [4.234, 10.497, 23.08], [2.433, 0.166, 18.48], [8.738, 8.552, 14.58], [5.674, 3.521, 16.912], [4.747, 1.884, 17.656], [4.983, 3.638, 19.739], [0.614, 10.246, 24.106], [7.064, 1.806, 21.532], [8.017, 0.984, 18.848], [0.503, 1.067, 14.308], [0.322, 10.291, 20.167], [8.354, 1.624, 16.637], [4.942, 10.129, 19.77], [4.765, 0.514, 15.413], [1.706, 4.605, 16.827], [1.962, 0.66, 15.851], [0.16, 9.739, 17.109], [9.697, 3.432, 10.081], [5.186, 9.314, 17.406], [9.67, 6.56, 16.689], [5.434, 7.044, 16.236], [0.858, 9.858, 13.256], [8.213, 3.804, 13.934], [2.645, 8.684, 17.006]]}, "structure_after_r2SCAN": {"cell_angstrom": [10.5, 10.5, 30.0], "elements": "O O Si Si Si O O O Si O O Si O O Si O Si O Si Si O O O O O Si O Si O O O O Si O Si Si O O Si O O O O Si O O O O O O Si O O Si O O O O O O Si O Si O Si Si O O O Si Si O O O O O O O Hf O O Hf O Hf O Hf Hf O Hf O Hf Hf O O Hf O O O Hf O O O O O O Hf O O Hf O O Hf O O Hf O Hf O Hf O Hf Hf Hf O Hf O Hf O O O Hf O O O O O O O O O Hf O O Hf O O Lu Ba Lu O Ba Ba O O Ba O O Ba O Ba O", "tags": "11100011100110011011101000011110000000100010011110101111001111101011100022111121112122111221121122212221122111211111211112212211121212112211111211111111111111111", "positions_angstrom": [[4.901, 9.202, 10.791], [9.06, 0.038, 11.323], [0.877, 6.412, 11.26], [5.177, 0.056, 7.082], [10.236, 8.836, 7.468], [8.065, 0.122, 8.781], [4.208, 3.425, 15.086], [0.059, 1.165, 9.522], [6.218, 2.459, 11.402], [1.141, 4.42, 7.861], [4.697, 5.555, 5.901], [1.72, 3.393, 12.063], [7.702, 2.991, 11.409], [2.021, 5.082, 5.496], [1.091, 3.98, 6.295], [1.542, 7.715, 11.9], [4.913, 9.006, 12.388], [6.965, 6.523, 7.044], [9.443, 10.483, 9.773], [4.757, 4.646, 9.67], [1.132, 6.336, 9.644], [5.476, 10.496, 8.645], [8.115, 6.668, 9.484], [4.266, 1.364, 6.682], [8.49, 2.088, 7.052], [3.159, 6.142, 6.027], [2.283, 10.496, 5.711], [4.924, 0.191, 10.124], [1.454, 4.997, 11.807], [1.667, 2.559, 10.668], [4.992, 5.966, 10.587], [9.384, 10.019, 6.672], [2.674, 8.983, 6.225], [4.204, 9.258, 6.802], [2.622, 1.268, 6.695], [8.585, 3.684, 6.708], [8.774, 4.814, 7.888], [2.877, 6.382, 7.614], [1.886, 1.04, 9.903], [6.706, 0.15, 6.475], [2.934, 7.616, 5.343], [1.292, 8.655, 7.056], [1.676, 10.138, 10.793], [8.154, 0.487, 7.203], [1.854, 2.555, 6.116], [7.959, 8.296, 11.639], [3.164, 4.576, 9.444], [6.059, 9.8, 13.221], [5.246, 3.373, 10.479], [9.471, 7.399, 7.275], [4.509, 3.539, 13.538], [7.084, 4.106, 6.117], [7.236, 5.859, 11.894], [1.653, 10.073, 16.87], [6.116, 0.945, 10.916], [5.164, 7.446, 12.765], [10.009, 3.853, 5.862], [5.543, 4.683, 8.265], [3.383, 9.397, 12.854], [9.763, 6.274, 11.468], [8.276, 6.874, 11.1], [5.119, 5.003, 13.156], [1.843, 9.327, 12.183], [2.164, 1.002, 8.254], [5.626, 6.078, 12.068], [2.068, 5.464, 8.677], [3.146, 3.248, 12.744], [3.578, 1.028, 10.253], [5.606, 2.497, 12.933], [8.352, 6.4, 7.907], [6.032, 5.204, 6.791], [10.206, 9.215, 9.048], [9.11, 3.25, 22.797], [1.604, 10.111, 22.178], [9.629, 1.948, 20.769], [6.569, 2.201, 15.493], [7.574, 9.978, 16.432], [2.074, 6.381, 18.582], [3.046, 8.511, 22.627], [9.563, 3.268, 15.938], [9.776, 3.575, 18.694], [8.125, 2.724, 19.658], [9.688, 8.594, 24.442], [5.531, 3.54, 21.468], [1.635, 1.516, 24.103], [2.816, 1.474, 22.44], [8.143, 9.794, 13.045], [4.64, 5.462, 21.432], [3.546, 8.679, 18.638], [3.864, 3.293, 22.593], [8.421, 1.332, 22.592], [9.026, 8.464, 16.368], [7.319, 3.175, 17.82], [6.545, 4.667, 23.338], [5.608, 10.253, 21.522], [4.276, 4.972, 17.301], [9.501, 6.944, 22.556], [6.947, 7.658, 24.368], [5.672, 6.531, 23.416], [7.003, 4.943, 15.953], [9.615, 10.086, 22.302], [1.239, 3.466, 22.304], [1.716, 8.562, 24.257], [7.434, 4.182, 20.907], [2.19, 3.277, 18.648], [0.361, 6.837, 24.017], [1.458, 6.726, 22.318], [4.498, 1.552, 21.014], [7.936, 7.214, 19.817], [10.158, 5.141, 20.808], [1.627, 4.942, 24.326], [3.537, 1.804, 19.184], [2.249, 4.954, 20.603], [0.526, 2.885, 13.005], [6.642, 9.803, 18.355], [4.773, 7.132, 18.89], [8.454, 5.154, 22.558], [7.141, 9.133, 20.314], [0.734, 3.413, 20.229], [1.948, 1.7, 20.588], [3.849, 5.406, 19.287], [2.758, 5.087, 22.618], [0.246, 3.299, 23.998], [7.663, 8.092, 17.948], [8.117, 8.454, 22.963], [9.63, 1.334, 24.285], [0.967, 6.658, 20.285], [7.728, 5.65, 18.719], [9.847, 7.729, 19.749], [7.114, 10.248, 22.961], [8.629, 4.794, 17.181], [9.651, 5.125, 24.338], [8.83, 0.856, 14.214], [5.131, 8.302, 22.18], [7.252, 6.834, 21.808], [2.53, 8.24, 20.499], [3.676, 6.678, 23.678], [4.042, 10.435, 22.865], [2.282, 0.127, 18.315], [8.706, 8.483, 14.416], [5.585, 3.438, 16.787], [4.642, 1.802, 17.5], [4.82, 3.574, 19.551], [0.422, 10.184, 23.891], [6.901, 1.748, 21.28], [7.899, 0.879, 18.656], [0.385, 1.168, 14.257], [0.161, 10.237, 19.973], [8.245, 1.516, 16.474], [4.78, 10.064, 19.572], [4.62, 0.44, 15.287], [1.677, 4.563, 16.583], [1.871, 0.711, 15.736], [0.014, 9.77, 16.91], [9.675, 3.445, 10.101], [5.038, 9.252, 17.218], [9.55, 6.492, 16.54], [5.504, 6.972, 16.198], [0.84, 9.927, 13.256], [8.117, 3.773, 13.86], [2.472, 8.677, 16.797]]}, "run_times": ["melt and quench of 2 cells with the learned potential PET-MAD, 64 runs (161 atoms): 1,954 to 5,116 s each on 4 vCPUs (AMD EPYC, Intel Xeon).", "r²SCAN relaxation, 128 runs (161 atoms): 110 to 1,022 s each on 16 vCPUs (AMD EPYC, Intel Xeon).", "HSE06 single point, 4 runs (161 atoms): 421 to 685 s each on 16 vCPUs (AMD EPYC, Intel Xeon)."]}